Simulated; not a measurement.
{"formula": "Ba4Y2Fe2O11", "space_group": "Pmc2_1", "property": "spontaneous polarisation and its reversal", "method": {"name": "r²SCAN+U (U = 2.5 eV on Fe), with a search for a non-polar structure from which the Berry phase could be followed, at 0 K", "program": "The DFT code, with our own scripts for that search", "known_error": "The error of these figures isn't known, since our tests against measurement counted no such run."}, "notes": ["The remaining notes are on the crystal's structure and ground state.", "In our tests on oxides, the gap in r²SCAN with a U missed measured ones by 0.5 eV on average, and was about as often too wide as too narrow.", "r²SCAN+U can choose the wrong magnetic order, or give one to a crystal that really has none."], "caution": "Some of these results are doubtful; see the notes after them.", "structure": {"cell": {"a": 8.117, "b": 12.127, "c": 6.06}, "sites": [["Ba", "4c", 0.2276, 0.1071, 0], ["Ba", "4c", 0.2378, 0.3685, 0.4735], ["Y", "2a", 0, 0.3738, 0.9747], ["Y", "2b", 0.5, 0.1253, 0.502], ["Fe", "2a", 0, 0.1379, 0.485], ["Fe", "2b", 0.5, 0.3408, 0.9761], ["O", "2a", 0, 0.0199, 0.2951], ["O", "2a", 0, 0.2364, 0.729], ["O", "2a", 0, 0.2534, 0.2499], ["O", "2a", 0, 0.4873, 0.698], ["O", "2b", 0.5, 0.0198, 0.7909], ["O", "2b", 0.5, 0.2529, 0.2154], ["O", "2b", 0.5, 0.2912, 0.6982], ["O", "4c", 0.2276, 0.1286, 0.5083], ["O", "4c", 0.2929, 0.3939, 0.9911]], "relaxed_in": "r²SCAN+U (U = 2.5 eV on Fe)", "starting_structure": "a measured one from the Crystallography Open Database"}, "values": {"spontaneous_polarisation_μC_per_cm2": null, "switching_barrier_upper_bound_meV_per_atom": null, "polar_well_depth_upper_bound_meV_per_atom": null, "ideal_switching_field_upper_bound_MV_per_cm": null}, "ground_state": {"method": "r²SCAN+U", "program": "dft", "energy_above_hull_meV_per_atom": 12, "magnetic_order": "ferrimagnetic"}, "notes_on_the_results": {"notes": ["No polarisation or barrier is given. The reference is a non-polar structure halfway to the reversed crystal, but it came out with no gap, or one under 0.15 eV, which in a magnet may be a failing of the calculation. Each atom is taken straight to a nearby place of its kind in the reversed copy, so routes on which a group turns far, and most on which layers slide, aren't tried.", "Relaxed with its symmetry held, the reference has space group Pmma, and came out 14.1 meV per atom above the crystal.", "With its own axes and origin, it has a = 6.042 Å, b = 8.117 Å and c = 12.056 Å, with Ba at 4k (0.25, 0.2306, 0.108), Ba at 4k (0.25, 0.2352, 0.6325), Y at 2e (0.25, 0, 0.3721), Y at 2f (0.25, 0.5, 0.8735), Fe at 2e (0.25, 0, 0.8708), Fe at 2f (0.25, 0.5, 0.3451), O at 2a (0, 0, 0), O at 2b (0, 0.5, 0), O at 2c (0, 0, 0.5), O at 4i (0.0125, 0, 0.7579), O at 4j (0.0104, 0.5, 0.7256), O at 4k (0.25, 0.2268, 0.8759) and O at 4k (0.25, 0.2918, 0.3963).", "The calculations for this reference didn't settle, so no depth is given for the polar well.", "With a U this crystal's electrons have several states, which weren't searched again in the reference. That could therefore lie lower, so its energy, the well's depth and the field aren't given as values. Where a reference slides back into the crystal, it is relaxed again from a symmetric filling of the orbitals, which can leave it tens of meV per atom too high."]}, "run_times": {"this_property": ["r²SCAN+U relaxation, 2 runs (38 atoms, spin-polarised): 1.7 min (72 k-points, 3 steps) and 2.1 min (36 k-points, 8 steps) on 16 vCPUs (AMD EPYC).", "r²SCAN+U single point (38 atoms, 144 k-points, spin-polarised): 2.3 min on 16 vCPUs (AMD EPYC).", "Together these used 98 vCPU-minutes."]}}